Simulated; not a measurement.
{"formula": "Ba5CaMg6", "space_group": "Immm", "property": "electric field gradients and quadrupole couplings", "method": {"name": "r²SCAN", "program": "dft", "known_error": "In our tests on 74 crystals, 83 quadrupole couplings of various elements lay typically 10% from the measured ones, and within 25% four times in five, though small ones can be far off."}, "notes": ["The gradients are for atoms at rest. Vzz is the tensor's principal value of largest size. A coupling is the size of eQVzz/h, for the isotope's tabulated quadrupole moment Q (Stone, IAEA, INDC(NDS)-0833, 2021). A site's number counts its element's sites in the structure's order."], "caution": "Some of these results are doubtful; see the notes after them.", "structure": {"cell": {"a": 6.11, "b": 8.553, "c": 18.352}, "sites": [["Ba", "2a", 0, 0, 0], ["Ba", "4i", 0, 0, 0.3236], ["Ba", "4j", 0.5, 0, 0.1622], ["Ca", "2d", 0.5, 0, 0.5], ["Mg", "4h", 0, 0.2125, 0.5], ["Mg", "8l", 0, 0.2713, 0.1582]], "relaxed_in": "r²SCAN", "starting_structure": "a calculated one from the Alexandria database"}, "values": {"sites": {"Ba1": {"Vzz_1e21_V_per_m2": -3.37, "asymmetry": 0.05, "isotope": "137Ba", "quadrupole_coupling_size_MHz": 19.2, "highest_NQR_line_MHz": 9.61}, "Ba2": {"Vzz_1e21_V_per_m2": 1.88, "asymmetry": 0.86, "isotope": "137Ba", "quadrupole_coupling_size_MHz": 10.7, "highest_NQR_line_MHz": 5.97}, "Ba3": {"Vzz_1e21_V_per_m2": 0.56, "asymmetry": 0.93, "isotope": "137Ba", "quadrupole_coupling_size_MHz": 3.18, "highest_NQR_line_MHz": 1.81}, "Ca": {"Vzz_1e21_V_per_m2": 0.81, "asymmetry": 0.48, "isotope": "43Ca", "quadrupole_coupling_size_MHz": 0.803, "highest_NQR_line_MHz": 0.168}, "Mg1": {"Vzz_1e21_V_per_m2": 0.22, "asymmetry": 0.9, "Vzz_axis": "along c", "isotope": "25Mg", "quadrupole_coupling_size_MHz": 1.07, "highest_NQR_line_MHz": 0.287}, "Mg2": {"Vzz_1e21_V_per_m2": 0.23, "asymmetry": 0.97, "Vzz_axis": "along a", "isotope": "25Mg", "quadrupole_coupling_size_MHz": 1.1, "highest_NQR_line_MHz": 0.292}}}, "ground_state": {"method": "r²SCAN", "program": "dft", "energy_above_hull_meV_per_atom": 36, "magnetic_order": "none"}, "notes_on_the_results": {"notes": ["At Mg1, a coarser mesh of k-points changes the gradient by 13%.", "At Mg2, a coarser mesh of k-points changes the gradient by 10%.", "At Ba1, Ba2, Ba3 and Ca, a coarser mesh of k-points may change the gradient by up to a quarter, or by 0.04 × 10²¹ V/m² where it is small.", "Where the asymmetry is near 1, Vzz's sign and axis say little."]}, "run_times": {"this_property": ["r²SCAN single point with electric field gradients, 2 runs (12 atoms): 12 s (192 k-points) and 17 s (384 k-points) on 16 vCPUs (AMD EPYC)."]}}